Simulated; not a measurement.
{"material": "amorphous Si₆₂B₃₁Al₇ oxynitride with 62% N", "nominal_atomic_percent": {"Al": 2.94, "B": 13.02, "N": 35.97, "O": 22.04, "Si": 26.03}, "how_its_cells_were_made": "The learned potential PET-MAD-S 1.6 cooled 6 melts of about 100 atoms (starting temperature 3900 to 4300 K) at 110 to 120 K/ps, with its pressure corrected to DFT's, to 45% of their starting temperature, and then to 300 K in a few ps. VASP, in r²SCAN+rVV10 without spin, then relaxed each glass's atoms and volume at 0 K. Springs kept the hot anions from pairing. So fast a quench leaves more disorder than a real glass has, and the composition may really crystallise or unmix.", "caution": "Some of these results are doubtful; see the notes after them.", "cell": "Number 1 of 6. One cell's values scatter about the glass's.", "atoms_in_the_cell": {"Al": 3, "B": 13, "N": 36, "O": 22, "Si": 26}, "structure": {"method": "A learned potential's quench, last relaxed in r²SCAN+rVV10 by our DFT code.", "cubic_cell_side_angstrom": 10.566, "positions_angstrom": {"Al": [[3.91, 3.37, 0.81], [3.3, 2.56, 4.77], [4.23, 7.81, 10.36]], "B": [[9.68, 6.64, 9.85], [2.16, 1.82, 2.34], [2.95, 10.25, 5.98], [8.5, 9.75, 4.97], [9.81, 3.2, 1.15], [4.75, 0.65, 7.74], [3.78, 7.86, 3.62], [0.31, 5.15, 8.17], [5.65, 1.4, 3.33], [7.13, 0.87, 5.67], [1.67, 8.86, 7.34], [4.36, 4.2, 6.9], [5.19, 5.55, 1.24]], "N": [[4.24, 0.04, 6.66], [4.68, 8.05, 8.51], [2.33, 9.51, 8.48], [4.59, 5.63, 7.04], [3.27, 6.75, 4.42], [6.65, 1.1, 0.37], [5.29, 0.76, 8.94], [2.69, 8.85, 6.26], [1.46, 6.33, 2.3], [0.89, 3.87, 8.48], [8.2, 8.5, 4.31], [5.01, 2.49, 4.03], [9.71, 10.42, 5.52], [3.02, 8.61, 2.64], [0.49, 7.39, 4.66], [9.16, 7.99, 10.03], [0.29, 0.48, 7.62], [7.23, 6.97, 8.17], [0.4, 10.29, 10.23], [0.34, 8.35, 7.28], [0.08, 2.49, 0.24], [9.16, 0.07, 1.28], [9.1, 6.57, 5.95], [0.98, 5.58, 6.95], [5.18, 8.43, 3.55], [5.69, 7.54, 5.9], [3.14, 3.62, 6.32], [7.05, 10.15, 5.38], [9.66, 5.89, 8.59], [4.98, 4.4, 1.99], [0.57, 2.75, 5.9], [7.5, 2.16, 5.78], [7.15, 1.41, 3.1], [5.27, 6.52, 0.42], [4.73, 9.46, 0.63], [1.95, 2.61, 3.53]], "O": [[5.38, 3.27, 7.08], [2.47, 3.98, 0.05], [8.55, 2.71, 1.37], [9.28, 6.37, 2.9], [9.58, 2.68, 3.91], [8.45, 9.39, 7.77], [10.28, 6.01, 0.32], [10.3, 4.18, 1.98], [3.24, 1.93, 1.55], [0.32, 8.48, 1.55], [5.1, 3.24, 10.07], [6.89, 9.25, 9.76], [7.75, 4.57, 6.97], [1.16, 0.88, 2.08], [2.5, 7.71, 0.12], [2.12, 0.66, 5.51], [7.28, 4.02, 3.65], [5.32, 5.14, 4.59], [2.1, 1.63, 9.3], [4.89, 0.35, 2.94], [0.94, 4.84, 4.37], [7.3, 2.54, 8.6]], "Si": [[1.63, 6.31, 3.98], [4.58, 6.27, 5.42], [0.1, 0.89, 0.86], [7.9, 8.37, 8.93], [5.63, 4.01, 3.49], [9.89, 9.72, 7.13], [8.4, 5.99, 7.39], [1.52, 3.91, 6.85], [7.97, 2.63, 4.04], [3.75, 9.09, 7.64], [7.89, 1.2, 1.53], [0.2, 6.94, 6.29], [0.55, 3.26, 4.23], [1.43, 3.05, 9.86], [6.43, 8.57, 4.73], [9.91, 9.2, 0.47], [6.13, 2.14, 9.68], [9.35, 7.17, 4.32], [1.35, 0.23, 8.97], [7.0, 3.18, 7.14], [5.61, 6.98, 7.57], [5.83, 10.3, 10.31], [0.46, 1.05, 6.03], [1.86, 7.85, 1.57], [4.5, 9.48, 2.29], [10.46, 5.79, 1.9]]}}, "density": {"method": "The volume that VASP's r²SCAN+rVV10 gave after the learned potential's quench.", "known_error": "It was 4% from the measured density (root mean square) in 45 oxide glasses and dense films.", "g_per_cm3": 2.54}, "thermal_conductivity": {"method": "Calculated by the harmonic theory of Allen and Feldman, in r²SCAN+rVV10 without spin, by our plane-wave PAW DFT code. That relaxed the cell's atoms again at its volume, to 0.003 eV/Å, and found its force constants by perturbation theory, at 500 eV and Γ. They were interpolated to 4×4×4 wavevectors, with the long-ranged forces of the Born charges. A mode's diffusivity sums its couplings to the others by the heat flux, and we gave that sum's delta function a Gaussian's standard deviation of 1.8 meV, which is four spacings of the lower half of the modes. The modes have Bose–Einstein statistics, and the structure is frozen at every temperature. Anharmonicity, the long free paths of sound waves, any electrons' heat and a film's interfaces are left out.", "known_error": "It usually reads low, and it failed its check on films. For about 55 bulk oxide glasses at room temperature, it gave a median 0.8 of the measured value, and 0.65 to 1.1 for eight in ten. About a quarter of those were measured as diffusivities, which we multiplied by our own heat capacities. For 19 oxide and nitride films the median was 0.8 too, but that range was 0.5 to 1.6, and it predicted the changes between one laboratory's films no better than assuming none. In–Zn and In–Ga–Zn oxides read 0.45 to 0.75, and no oxide of Hf or Zr could be checked. Other temperatures are nearly unchecked, and the cold values can be much lower still, as Si₃N₄'s was at 100 K.", "at_300_k_w_per_m_k": 1.08, "along_x_y_and_z_at_300_k_w_per_m_k": [1.07, 1.18, 0.997], "by_temperature_w_per_m_k": {"100 K": 0.443, "150 K": 0.677, "200 K": 0.853, "250 K": 0.983, "300 K": 1.08, "400 K": 1.22, "500 K": 1.3, "600 K": 1.36}}, "dielectric_response": {"method": "Perturbation theory in r²SCAN+rVV10 by our DFT code, on a shifted 2×2×2 mesh, with the ions' part from the harmonic modes at Γ. One soft mode can dominate that part in a cell.", "known_error": "These weren't themselves checked against measurements. In 356 oxide cells both constants were a median 2% above those of a method in VASP, whose static constant erred by about 25% against measured oxides. That one was 1.6 to 1.8 times too high for five of nine films with much La or Zr, and only 0.4 to 0.6 of the four highest measured constants, those of Nb₂O₅, SrTa₂O₆, LaLuO₃ and a bismuth borate.", "electronic_dielectric_constant": 3.18, "static_dielectric_constant": 6.52, "mean_born_charges_e": {"Al": 2.77, "B": 1.98, "N": -2.15, "O": -1.88, "Si": 3.26}}, "notes_on_the_results": {"caution": ["In this cell, as last relaxed in r²SCAN+rVV10 by our DFT code, boron has only two neighbours within 2 Å at 3 of 13 sites. The learned potential's fast quench often leaves such atoms, which a real glass needn't have. In r²SCAN+rVV10, cells with them typically have a harmonic mode at 1,800 to 2,100 cm⁻¹, which cells without them lack."]}, "run_times": ["r²SCAN+rVV10 relaxation, perturbation theory with a field and Allen–Feldman sums in our DFT code (100 atoms): 372 s on 16 vCPUs (AMD EPYC)."]}